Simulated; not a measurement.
{"formula": "Tl2CdSnO6", "space_group": "R3", "property": "band gap", "method": {"name": "HSE06, without phonons or spin–orbit coupling, but for the values that name the coupling", "program": "dft", "known_error": "In our tests on 31 oxides and halides of Zn, Cd, Ga, In, Ge, Sn or Sb, HSE06's gap was nearly always narrower than the measured one, by 0.55 eV on average."}, "notes": ["HSE06's band edges were sought on its k-mesh, at points where the ground state's bands lie at or near their edges, and where its own levels pointed to a narrower gap. So a place that symmetry doesn't fix is usually taken from those bands, and is only rough.", "The change that spin–orbit coupling makes to the gap is from HSE06 made self-consistent with it.", "Coordinates of k are in the reciprocal axes of the conventional cell."], "structure": {"cell": {"a": 5.654, "c": 14.724}, "sites": [["Tl", "3a", 0, 0, 0], ["Tl", "3a", 0, 0, 0.4949], ["Cd", "3a", 0, 0, 0.2231], ["Sn", "3a", 0, 0, 0.7122], ["O", "9b", 0.0382, 0.3382, 0.7789], ["O", "9b", 0.0546, 0.6709, 0.2851]], "relaxed_in": "r²SCAN", "starting_structure": "a calculated one from the Alexandria database"}, "values": {"band_gap_eV": 1.12, "gap_type": "indirect", "valence_top_at": "near k = (0, 0, 0.78)", "conduction_bottom_at": "Γ", "least_direct_gap_eV": 1.16, "least_direct_gap_at": "Γ", "band_gap_with_spin_orbit_eV": 1.1, "gap_type_with_spin_orbit": "indirect, but nearly direct", "least_direct_gap_with_spin_orbit_eV": 1.13}, "ground_state": {"method": "r²SCAN", "program": "dft", "energy_above_hull_meV_per_atom": 22, "band_gap_eV": 0.26, "band_gap_with_spin_orbit_eV": 0.24, "magnetic_order": "none"}, "notes_on_the_results": {"notes": ["The coupling changes the ground state's gap by at most a third, and on average narrows its direct gaps by under a third of the least one, so the bands are taken not to be inverted by it."]}, "run_times": {"this_property": ["HSE06 single point with band energies (10 atoms, 5×5×5 k-mesh, bands at 5 k-points): 35 s on 16 vCPUs (AMD EPYC).", "HSE06+SOC single point with band energies (10 atoms, 5×5×5 k-mesh, bands at 1 k-point): 5.1 min on 16 vCPUs (Intel Xeon).", "Together these used 91 vCPU-minutes."]}}